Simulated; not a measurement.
{"formula": "Sc5IrGa4", "space_group": "P4/mmm", "property": "orbital make-up of the electronic states", "method": {"name": "r²SCAN, with Löwdin's projections of the states", "program": "our DFT code", "known_error": "In our tests on 61 crystals, our DFT code and VASP agreed within 0.05 eV on a centre and 1 point on a share nine times in ten, but another choice of orbitals often changes a share by 10 to 60% of itself, and typically moves a centre by 0.1 eV, or by 0.3 for an early metal's d and 0.7 for a metal's p."}, "notes": ["Our DFT code projects the states on free atoms' orbitals, made orthogonal by Löwdin's method, and our own script averages over energy, so counts and shares are approximate.", "A shell's centre is the mean energy of the middle 80% of its filled states, over all its element's atoms, and its marks are the means around their 10% and 90% points. Its count includes its share of the bonds, so a formally empty shell has one too.", "Energies are from the Fermi level, and states are counted down to −12 eV, or −17 for Sc 3d, Ga 4s and Ga 4p. A shell may have gaps between its marks, so its centre is a mean and needn't be a level. Weight in a distant band can pull a mark far out, and the centre too.", "Densities of states are of both spins, and are converged to about 5%, except beside narrow peaks and in dips. Those at the Fermi level are averaged over about 0.1 eV, so beside a steep edge they take in its tail.", "The rest of the states lies in shells that aren't named, such as most elements' outer s, or in no orbital, as between the atoms. Most metals' empty p shells aren't projected on, so their neighbours' counts and shares take in part of that weight.", "The d shell of Sc is wide enough to take in part of the neighbours' states, so its weight in the filled states and at the Fermi level can be too high.", "These states are calculated without spin–orbit coupling, which would split Ir 5d."], "values": {"filled_shells": {"Sc 3d": {"electrons_per_atom": 1.9, "centre_eV": -2.26, "lower_mark_eV": -5.7, "upper_mark_eV": -0.4}, "Ir 5d": {"electrons_per_atom": 8.1, "centre_eV": -3.16, "lower_mark_eV": -4.3, "upper_mark_eV": -1.8}, "Ga 4s": {"electrons_per_atom": 1.2, "centre_eV": -6.8, "lower_mark_eV": -8.6, "upper_mark_eV": -3.5}, "Ga 4p": {"electrons_per_atom": 2.4, "centre_eV": -2.75, "lower_mark_eV": -6.3, "upper_mark_eV": -0.9}}, "states_at_the_fermi_level_per_eV_per_atom": 0.44, "mean_states_per_eV_per_atom_in_ranges_from_the_fermi_level": {"−1.5 to 0 eV": 0.44, "−0.3 to 0 eV": 0.43, "0 to 0.3 eV": 0.42, "0 to 1.5 eV": 0.99}, "shares_at_the_fermi_level_percent": {"Sc 3d": 56, "Ir 5d": 18, "Ga 4p": 15, "Ga 4s": 4, "the rest": 8}, "states_at_the_fermi_level_per_eV_per_atom_of_its_element": {"Sc 3d": 0.5, "Ir 5d": 0.78, "Ga 4s": 0.043, "Ga 4p": 0.16}}, "structure": {"cell": {"a": 3.31, "c": 16.63}, "sites": [["Sc", "1a", 0, 0, 0], ["Sc", "2g", 0, 0, 0.2051], ["Sc", "2g", 0, 0, 0.4075], ["Ir", "1d", 0.5, 0.5, 0.5], ["Ga", "2h", 0.5, 0.5, 0.1026], ["Ga", "2h", 0.5, 0.5, 0.3065]], "relaxed_in": "r²SCAN", "starting_structure": "a calculated one from the Alexandria database"}, "ground_state": {"method": "r²SCAN", "program": "our DFT code", "energy_above_hull_meV_per_atom": 34, "magnetic_order": "none"}, "notes_on_the_results": {"notes": ["Within 1.5 eV of the Fermi level the density of states, per eV and atom and averaged over about 0.1 eV, is highest (1.47) at +1.10 eV. Within 1.5 eV of the Fermi level it is lowest (0.39) at −0.90 eV."]}, "run_times": {"this_property": ["Our DFT code, r²SCAN single point with density of states (10 atoms, 363 k-points, 1,600-point k-mesh for the density of states): 18 s on 16 vCPUs (AMD EPYC)."]}}